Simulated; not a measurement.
{"formula": "CeThSn6", "space_group": "P4/mmm", "property": "relaxed structure and formation energy", "method": {"name": "r²SCAN", "program": "our DFT code", "known_error": "On alloys and other crystals with few anions or none in our tests, it missed measured formation enthalpies by 0.05 eV per atom and volumes by 1.5% on average. Its competing phases and elements may have used any of our builds. Put on one zero, their energies agreed within 0.13 meV per atom in nine of ten, but about one magnetic run in fifty ended in another state."}, "notes": ["A learned potential took the relaxation's first steps, and DFT finished it. No distortion of lower symmetry was looked for, except any that an order of spins or orbitals brings, so the crystal may be unstable against one.", "The values with spin–orbit coupling rest on a further run, with no atom moved and the spins started along c. All the others leave it out. In our tests on ThN and ThTe, the coupling raised the formation energy by 0.01 eV per atom in our DFT code, but by 0.06 and 0.03 in VASP.", "The hull is built from a list of measured and predicted phases of these elements, in the same method. Most of those were relaxed by a learned potential and then loosely by DFT, which in a few left the potential's cell as it was.", "In our tests the cohesive energies of Th to Cm missed by up to 1 eV per atom.", "The states at the Fermi level are averaged over about 0.1 eV.", "A label such as Sn1 counts that element's sites, in the structure's order.", "The formation energy is relative to fcc Ce, fcc Th and grey Sn.", "Our list of phases has no other structure of this formula, so none was compared.", "r²SCAN leaves the 4f electron of trivalent Ce at the Fermi level, which can make an insulator a metal. A partly filled 4f shell has several states in r²SCAN, and a calculation can end in one that is up to 0.1 eV per atom above the lowest. r²SCAN puts grey tin, the reference for Sn, about 0.1 eV per atom too far below white tin, the metal (against the real difference in Mehl et al., arXiv:2010.07168). So a metal's formation energy can be about 0.1 eV too high for each Sn atom, as our fit to measured intermetallics also finds, with a wide scatter. That changes its energy above the hull only where elemental Sn is a competing phase.", "Thorium has no stable isotope, so this crystal is radioactive.", "r²SCAN can give a metal moments that are too large, or that the real one lacks, and can choose the wrong order.", "The moment on Ce is the spin alone, without the orbital moment, which opposes the spin and is usually larger."], "structure": {"cell": {"a": 4.75, "c": 9.426}, "sites": [["Ce", "1a", 0, 0, 0], ["Th", "1b", 0, 0, 0.5], ["Sn", "1c", 0.5, 0.5, 0], ["Sn", "1d", 0.5, 0.5, 0.5], ["Sn", "4i", 0, 0.5, 0.2487]], "relaxed_in": "r²SCAN", "before_relaxation": {"source": "a calculated one from the Alexandria database", "space_group": "P4/mmm", "cell": {"a": 4.735, "c": 9.472}, "sites": [["Ce", "1a", 0, 0, 0], ["Th", "1b", 0, 0, 0.5], ["Sn", "1c", 0.5, 0.5, 0], ["Sn", "1d", 0.5, 0.5, 0.5], ["Sn", "4i", 0, 0.5, 0.2475]]}}, "values": {"formation_energy_eV_per_atom": -0.476, "energy_above_hull_meV_per_atom": 10, "cohesive_energy_eV_per_atom": 4.16, "band_gap_eV": 0.0, "states_at_fermi_level_per_eV_per_atom": 0.72, "unenhanced_sommerfeld_coefficient_mJ_per_K2_per_mol_of_atoms": 1.7, "density_g_per_cm3": 8.47, "volume_Å3_per_atom": 26.59, "magnetic_order": "antiferromagnetic", "kind_of_order_is_decided_in_this_method": true, "net_moment_μB_per_formula_unit": 0.0, "formation_energy_with_spin_orbit_eV_per_atom": -0.474, "band_gap_with_spin_orbit_eV": 0.0, "states_at_fermi_level_with_spin_orbit_per_eV_per_atom": 0.73, "dimensions_of_bonding": 3, "is_polar": false, "nearest_neighbours_Å": {"Ce–Sn": 3.34, "Sn–Sn": 3.34, "Th–Sn": 3.35}, "neighbours": {"Ce": "12 Sn (8 at 3.34 and 4 at 3.36 Å) [cuboctahedron]", "Th": "12 Sn (8 at 3.35 and 4 at 3.36 Å) [cuboctahedron]", "Sn1": "8 Sn at 3.34 Å and 4 Ce at 3.36 Å", "Sn2": "8 Sn at 3.35 Å and 4 Th at 3.36 Å", "Sn3": "2 Ce at 3.34 Å, 8 Sn (2 at 3.34, 2 at 3.35 and 4 at 3.36 Å) and 2 Th at 3.35 Å [cuboctahedron]"}, "lowest_mixture_of_other_formulas": [{"formula": "CeSn3", "space_group": "Pm-3m", "share_of_atoms": 0.5, "formation_energy_eV_per_atom": -0.536, "structure_is_from": "the Materials Project"}, {"formula": "ThSn2", "space_group": "Cmcm", "share_of_atoms": 0.375, "formation_energy_eV_per_atom": -0.583, "structure_is_from": "the Materials Project"}, {"formula": "Sn", "share_of_atoms": 0.125}], "energy_above_that_mixture_meV_per_atom": 10}, "run_times": {"relaxation_and_ground_state": ["The learned potential PET-MAD, first guess at the structure, which DFT may not use (8 atoms): 12 s on 4 vCPUs (AMD EPYC).", "Our DFT code, r²SCAN single point, 6 runs (spin-polarised): from 16 s (8 atoms, 196 k-points, light settings) to 61 s (8 atoms, 432 k-points) on 4 vCPUs, summing to 3.4 min.", "Our DFT code, r²SCAN single point, 3 runs (32 atoms, spin-polarised): from 73 s (48 k-points, light settings) to 13 min (128 k-points) on 16 vCPUs, summing to 23 min.", "Our DFT code, r²SCAN relaxation, 2 runs (spin-polarised): 83 s (8 atoms, 192 k-points, 7 steps) and 9.5 min (32 atoms, 49 k-points, 4 steps) on 16 vCPUs.", "Our DFT code, r²SCAN relaxation (32 atoms, 128 k-points, spin-polarised, 3 steps): 7.9 min on 32 vCPUs (AMD EPYC).", "Our DFT code, r²SCAN single point, 3 runs (light settings): from 5 s (8 atoms, 144 k-points) to 14 s (16 atoms, 72 k-points, spin-polarised) on 4 vCPUs (AMD EPYC), summing to 33 s.", "Our DFT code, r²SCAN single point, 5 runs (spin-polarised): from 10 s (16 atoms, 256 k-points) to 60 s (32 atoms, 128 k-points) on 16 vCPUs, summing to 1.9 min.", "Our DFT code, r²SCAN relaxation, 3 runs (spin-polarised): from 26 s (32 atoms, 49 k-points, 4 steps) to 4.8 min (32 atoms, 128 k-points, 5 steps) on 16 vCPUs, summing to 6.6 min.", "Our DFT code, r²SCAN single point with band energies (32 atoms, 128 k-points, bands at 46 k-points, spin-polarised): 92 s on 16 vCPUs (AMD EPYC).", "Our DFT code, r²SCAN single point with density of states (32 atoms, 25 k-points, 200-point k-mesh for the density of states, spin-polarised): 26 s on 16 vCPUs (AMD EPYC).", "Our DFT code, r²SCAN+SOC single point with density of states (32 atoms, 25 k-points, 200-point k-mesh for the density of states): 31 min on 16 vCPUs (AMD EPYC).", "Together these used 25 vCPU-hours."]}}